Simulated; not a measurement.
{"formula": "NdPt2", "space_group": "Fd-3m", "property": "surface energy and work function", "of": {"face": "(1 1 1)", "terminations": ["Pt, with Nd at 0.56 Å beneath it as cut", "Nd, with 3 Pt at 1.68 Å beneath it as cut"]}, "method": {"name": "r²SCAN on a slab", "program": "our DFT code", "known_error": "In our r²SCAN tests, work functions were 0.2 eV too low on average and up to 0.7 (37 faces of 16 crystals), and five elements' mean surface energies within 21% of measurement; compounds' are untested."}, "notes": ["The surface stress is rough: in our test on one face of a metal, it went from 0.8 to 1.9 N/m with the mesh and the thickness.", "The cut breaks 34.5 Nd–Pt (3.22 Å), 11.5 Nd–Nd (3.36 Å) and 11.5 Pt–Pt (2.74 Å) bonds per nm², for the two new faces together.", "The slab's two sides differ, so its energy and stress are their means, and any pair of numbers is in the order of the terminations.", "The slab is bare and stoichiometric. A learned potential (PET-OMat) chose its cut and starting positions, from which r²SCAN relaxed it, with its middle held. A reconstruction may have been missed, and no other thickness was tried.", "The values leave out spin–orbit coupling.", "The remaining notes are on the crystal's structure and ground state.", "Nd is calculated as trivalent, with its 4f electrons held in the core, so their moment and levels are left out. Its PAW file is pslibrary's, regenerated with an added f projector that was set by agreement with VASP.", "The ground state's values with spin–orbit coupling are our DFT code's without it, plus the changes that VASP finds in r²SCAN, since our DFT code can't add it with our PAW files that hold 4f electrons in the core."], "structure": {"origin_choice": 2, "cell": {"a": 7.757}, "sites": [["Nd", "8a", 0.125, 0.125, 0.125], ["Pt", "16d", 0.5, 0.5, 0.5]], "relaxed_in": "r²SCAN", "starting_structure": "a measured one from the Crystallography Open Database", "slab": {"atoms": 18, "thickness_A": 13.4, "surface_cell": {"a": 5.48, "b": 5.48, "gamma": 120.0}}}, "values": {"mean_surface_energy_J_per_m2": 1.65, "work_function_eV": [3.9, 2.39], "mean_tensile_surface_stress_averaged_over_directions_N_per_m": 2.8, "outer_atoms_move_out_from_slab_middle_A": [{"Pt": -0.09}, {"Nd": -0.24}]}, "ground_state": {"method": "r²SCAN", "program": "our DFT code", "energy_above_hull_meV_per_atom": 0, "magnetic_order_without_4f_moments": "none"}, "notes_on_the_results": {"notes": ["Another cut of this face gives 1.53 J/m², as the mean of its two sides.", "Another cut of this face gives 1.6 J/m²."]}, "run_times": {"this_property": ["The learned potential PET-OMat, first guess at the structure, which DFT may not use (6 atoms): 9 s on 4 vCPUs (AMD EPYC).", "The learned potential PET-OMat, screening and relaxations of candidate slabs, 3 runs (at most 112 atoms): from 60 s (1 face) to 3.5 min (7 faces) on 16 vCPUs (AMD EPYC), summing to 6.3 min.", "Our DFT code, r²SCAN relaxation in a fixed cell, 6 runs (cell with vacuum): from 20 s (18 atoms, 49 k-points, 4 steps) to 3.3 min (72 atoms, 14 k-points, 6 steps) on 16 vCPUs (AMD EPYC), summing to 8.8 min.", "Our DFT code, r²SCAN single point, 10 runs: from 19 s (18 atoms, 100 k-points, cell with vacuum) to 2.6 min (72 atoms, 30 k-points, cell with vacuum) on 16 vCPUs (AMD EPYC), summing to 11 min.", "Our DFT code, r²SCAN single point (6 atoms, 1,500 k-points): 45 s on 4 vCPUs (AMD EPYC).", "Together these used 7.1 vCPU-hours.", "These runs were for 6 cuts of its faces together."]}}